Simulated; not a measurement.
{"formula": "BN", "space_group": "P6_3/mmc", "property": "quasiparticle band gap", "method": {"name": "G₀W₀ from r²SCAN, without phonons or spin–orbit coupling", "program": "dft", "known_error": "In our tests on 44 semiconductors without heavy atoms, none an oxide, G₀W₀ from r²SCAN missed the measured band gap by 0.15 eV on average, and was more often too wide."}, "notes": ["Excitons absorb light below this gap: by some tens of meV in a covalent semiconductor, by up to several tenths of an eV in an oxide, and by 1 to 4 eV where molecular ions or separate groups, such as NO₂⁻ or VO₄³⁻, hold them.", "The DFT code gives the quasiparticle levels, and our own scripts extrapolate them in plane waves and k-points and interpolate them onto a denser mesh of k-points.", "Coordinates of k are in the reciprocal axes of the conventional cell."], "structure": {"cell": {"a": 2.501, "c": 6.525}, "sites": [["B", "2c", "1/3", "2/3", 0.25], ["N", "2d", "1/3", "2/3", 0.75]], "relaxed_in": "r²SCAN+rVV10", "starting_structure": "a measured one from the Crystallography Open Database"}, "values": {"band_gap_eV": 6.32, "gap_type": "indirect", "valence_top_at": "near k = (0.3, 0.3, 0)", "conduction_bottom_at": "M", "least_direct_gap_eV": 6.79, "least_direct_gap_at": "M", "numerical_error_eV": 0.06, "quasiparticle_weight_at_valence_top": 0.8, "quasiparticle_weight_at_conduction_bottom": 0.84, "gap_between_the_same_states_in_r²SCAN_eV": 4.76, "gap_between_the_same_states_with_bare_exchange_eV": 12.6}, "measured": ["Measured: band gap 6.0 eV (hexagonal, direct).", "Measured: band gap 5.8 eV (hexagonal (h-BN), reflection).", "Measured: band gap 6.4 eV (hexagonal, approximate).", "Measured on BN (hexagonal layered, P63/mmc): smallest direct gap 6.36 eV (film, 300 K, photocurrent excitation spectroscopy).", "Measured on BN (hexagonal (layered), P63/mmc): smallest direct gap 6.42 eV (film, 300 K, photocurrent excitation spectroscopy)."], "ground_state": {"method": "r²SCAN+rVV10", "program": "dft", "energy_above_hull_meV_per_atom": 0, "band_gap_eV": 4.72, "magnetic_order": "none"}, "notes_on_the_results": {"notes": ["G₀W₀ starts from r²SCAN without rVV10, whose gap on this structure is 4.76 eV.", "On 432 k-points, with the screening and the empty bands cut off at 100 eV, G₀W₀'s gap is an unconverged 5.85 eV. Extrapolating the mesh, from 144 and 432 points, changes that by −0.02 eV. Extrapolating the basis, by runs with harder PAW files and cutoffs of up to 600 eV on a coarser mesh, changes it by +0.48 eV. An edge lies between the mesh's points, where the correction is interpolated. The numerical error is about ±0.06 eV, mostly from the basis."]}, "run_times": {"this_property": ["G₀W₀@r²SCAN quasiparticle energies with their ground state, 6 runs (4 atoms): from 3 s (24 k-points, 88 bands, 100 eV screening cutoff) to 9.4 min (24 k-points, 1,187 bands, 600 eV screening cutoff) on 4 vCPUs, summing to 15 min.", "r²SCAN+rVV10 single point with band energies (4 atoms, 324 k-points, bands at 44 k-points): 2 s on 4 vCPUs (AMD EPYC).", "Together these used 59 vCPU-minutes."]}}